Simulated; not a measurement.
{"property": "capture of carriers at a defect's level", "host": "α-Al₂O₃", "formula": "Al2O3", "space_group": "R-3c", "defect": "Br on a site of O", "symbol": "Br_O", "level": "(+2/+1)", "method": "Every value is calculated by DFT, and not measured, in our plane-wave PAW DFT code. Each is under its method's name: the screened hybrid HSE06; DD-r²SCAN, which is r²SCAN with a share of 1/ε∞ = 0.322 of unscreened exact exchange; the middle-range hybrid HISS; or plain r²SCAN, whose gap is too narrow. The cell has 190 sites, on r²SCAN's lattice, with one mean-value k-point and smooth cutoffs centred on 510 eV (HSE06 and HISS) and 540 eV (DD-r²SCAN and r²SCAN). Each charge's start came from a search of many sites, shapes and spins in r²SCAN and HSE06. HSE06 relaxed those starts. To find two states that a downhill path joins, one charge's structure is then given the other charge and relaxed. Each method relaxed both states at those spins, and followed each along the line through the minima, with closed shells kept unpolarised. Lower electronic states were searched for at both minima's structures, and not at the other points. The points take a looser SCF tolerance than the default, which moved a test's energy by under 0.2 meV. Where the carrier leaves its orbital on the defect, the difference of the two curves is extended as a straight line. Levels have Kumagai and Oba's correction (Phys. Rev. B 89, 195205), and count from that method's own band edges. The ions beyond the cell are added, as a second vibration that a point charge displaces, to the relaxation energies, Huang–Rhys factors, light, barriers and cross-sections. Cross-sections follow Alkauskas, Yan and Van de Walle (Phys. Rev. B 90, 075202), on each method's anharmonic curves. All take HSE06's electron–phonon coupling with the bands within 26 meV of the edge, uncorrected for the cell's charge, and a point charge's Sommerfeld factor at HSE06's harmonic mean mass. That analysis is by our own code. There is no spin–orbit coupling, dispersion term, vibrational entropy or narrowing of the gap by vibrations.", "lab_check": {"result": "This kind missed most of the marks that were set before it was compared with measurements. Only its levels passed. The figures are HSE06's, mostly for Si, Ge and GaN, and no gate oxide or silicon nitride was checked.", "levels": "Passed in HSE06 and DD-r²SCAN, and missed in the other two. 55 of 57 were found, and missed by 0.13 eV on average (10% of the gap), and by up to 0.67. DD-r²SCAN's missed by 0.13, HISS's by 0.18 and r²SCAN's by 0.28. Differences within a host missed by 0.14 eV, which is 90% of their mean size, though those over 0.2 eV had the right sign in 93% of pairs. The only three in oxides (Ga₂O₃ and ZnO) were all about 0.4 eV too shallow (34 to 71% of their depth). HSE06's gaps of GaN and AlN are 8% too narrow, and the other hybrids' 5 to 16% too wide. Oxides' gaps may be further off.", "relaxation_energies": "Missed. 20 were too large by 0.17 eV on average (53% of the measured mean), as an offset and not a factor, and the other hybrids' were larger still. In GaN about 0.07 eV of that comes from how the measured ones are defined. Changes within a host were good to 28%, and those over 0.1 eV had the right sign in 96% of pairs. Ten phonon energies were 37% too low, largely as they leave out the ions beyond the cell.", "light": "Missed. All 16 energies were too low, by 0.45 eV on average (17%; DD-r²SCAN's missed by 12% and HISS's by 11%) and by up to 1.3 in ZnO, though changes over 0.2 eV within a host all had the right sign. Ten widths in GaN were within 11% on average, but their order was unreliable.", "cross_sections": "Missed badly. 30 of 44 got a value. The 16 that release under three times their relaxation energy were off by a median factor of 10, and by up to 10⁵. The other 14 were off by a median factor of about 6,000, and by up to 10¹⁰ or more, nearly all too low, as were all 7 at attractive centres.", "barriers": "Missed. The cross-sections' own had a value for only 11, which missed by 0.02 eV on average, or as much as their size. Of the 16 classical barriers on the curves, 8 were under 0.1 eV, and the rest were 0.12 to 2.3 eV. So a high barrier or a small cross-section here doesn't show that the real capture is slow."}, "known_error": "A random sample, of 69 levels of 25 defects, was repeated in HSE06 in a cell about twice as large, at one k-point. In gaps over 2 eV the levels moved by 0.3% of the gap on average, the relaxation energies by 1.5% of their mean and the barriers by 5% of theirs. In narrower gaps those were 1.3%, 7% and 27%, the last mostly in a few cases. Cross-sections typically moved under twofold, but at worst by over 10⁵ (in Ge). By the later, fuller set of those repeats, about one in nine distances between the minima, and one in seven Huang–Rhys factors, moved by 10% or more. Searching 26 crossings in all coordinates changed their barriers by about 20% of their mean, and lowered 5 by over 0.1 eV. In a small cell, VASP's HSE06 repeated 172 sums of the two relaxation energies to 0.3% of their mean in the wider gaps, and to 0.5% in the narrower. In one more it ended in another electronic state, and was 55% higher. A barrier that rests on an extended curve is rough. Searching 47 defects again, with three times the random moves, found a state that was over 0.1 eV lower at 5 of their 154 stable charges (3%), all in oxides.", "definitions": "Q is the mass-weighted distance along the straight line from the higher charge's minimum (x = 0) to the lower's (x = 1). A charge's relaxation energy is its energy at the other's structure above its own minimum. Its phonon energy is from the cell's curvature along Q about that minimum, and its Huang–Rhys factor counts the phonons in its relaxation. A barrier on the curves is the least classical energy at which the two states meet, with the carrier at its band's edge. Tunnelling or a crossing off the line can make a real activation energy far lower, and a repulsive centre's field adds to it. Marcus's is (released − λ)²/4λ, for the mean relaxation energy λ, where the two are within twofold. A capture is inverted if it releases more than the final charge's relaxation energy. Light's energies are vertical ones, between the level and that band's edge. They're given where they lie in the gap and both charges keep the carrier on the defect, and don't show that it glows. A width is at half height, for a Gaussian. It takes one vibration along the line for all those in the cell, and so is narrower than they would give wherever soft and stiff ones both take part. A cross-section is for direct capture by many phonons alone, into one final structure, and is the coefficient over √(3kT/m), with the density-of-states mass. It leaves out capture through excited or hydrogen-like states, other vibrations, Auger capture and light, so a real one can be far larger. The carrier is taken to be in its band, though many oxides trap holes by themselves. A host's atom between the sites, with an empty site beside it, has sometimes just swung aside by about 1 Å, with its bonds whole. A small v is a vacancy.", "notes_with_values_in_HSE06_unless_they_name_another_method": ["Some of these results are doubtful; see the notes after them."], "band_gap_eV": {"HSE06": 8.11, "DD-r²SCAN": 10.15, "HISS": 9.45, "r²SCAN": 7.15}, "level_above_valence_band_eV": {"HSE06": 0.25, "DD-r²SCAN": 1.3, "HISS": 0.75, "r²SCAN": -0.32}, "distance_between_the_minima_u½Å": {"HSE06": 2.99, "DD-r²SCAN": 6.12, "HISS": 6.09, "r²SCAN": 1.67}, "longest_move_of_an_atom_Å": {"HSE06": 0.26, "DD-r²SCAN": 0.76, "HISS": 0.75, "r²SCAN": 0.13}, "part_of_each_relaxation_energy_from_ions_beyond_the_cell_eV": 0.39, "states": [{"charge": 2, "net_spin_μB": 1, "structure_in_HSE06": "One Br lies 0.38 Å from a 4-fold site of O, with 4 Al at 2.21 to 2.52 Å and 8 O at 2.38 to 2.80 Å. Only an atom's twelve nearest neighbours are counted, and others may be as near as the last.", "relaxation_is_a_rough_one_from_an_extended_curve_in": "HSE06 and r²SCAN", "relaxation_energy_eV": {"HSE06": 1.05, "DD-r²SCAN": 1.4, "HISS": 1.31, "r²SCAN": 0.67}, "phonon_energy_meV": {"HSE06": 28, "DD-r²SCAN": 25, "HISS": 25, "r²SCAN": 28}, "Huang_Rhys_factor": {"HSE06": 27.0, "DD-r²SCAN": 43.0, "HISS": 41.0, "r²SCAN": 14.0}}, {"charge": 1, "net_spin_μB": 0, "structure_in_HSE06": "One Br lies on a 4-fold site of O, with 4 Al at 2.20 to 2.31 Å and 8 O at 2.70 to 2.79 Å. Only an atom's twelve nearest neighbours are counted, and others may be as near as the last.", "relaxation_energy_eV": {"HSE06": 1.59, "DD-r²SCAN": 2.4, "HISS": 2.44, "r²SCAN": 0.96}, "phonon_energy_meV": {"HSE06": 35, "DD-r²SCAN": 34, "HISS": 34, "r²SCAN": 42}, "Huang_Rhys_factor": {"HSE06": 38.0, "DD-r²SCAN": 63.0, "HISS": 65.0, "r²SCAN": 17.0}}], "electron_capture": {"reaction": "Br_O(+2) + e⁻ → Br_O(+1)", "centre": "attractive", "energy_released_eV": {"HSE06": 7.86, "DD-r²SCAN": 8.85, "HISS": 8.69, "r²SCAN": 7.47}, "barrier_on_the_curves_eV": {"HSE06": "over 2.5", "DD-r²SCAN": "over 2.5", "HISS": "over 2.5", "r²SCAN": "over 2.5"}, "Marcus's_barrier_eV": {"HSE06": "over 2.5", "DD-r²SCAN": "over 2.5", "HISS": "over 2.5", "r²SCAN": "over 2.5"}, "emitted_light_eV": {"HSE06": 6.27, "DD-r²SCAN": 6.46, "HISS": 6.25, "r²SCAN": 6.51}, "its_width_at_0_K_eV": {"HSE06": 0.7, "DD-r²SCAN": 0.59, "HISS": 0.6, "r²SCAN": 0.65}, "doubts_on_the_cross_section": "In HSE06 the capture releases over three times its relaxation energy, where one vibration gives far too little, and other routes usually take over. An attractive centre often captures much faster through its hydrogen-like states.", "direct_multiphonon_cross_section_at_300_K_cm²": {"HSE06": "under 1e-24", "r²SCAN": "under 1e-24"}, "in_HSE06": {"coupling_eV_per_u½Å": 0.038, "coupling_taken_at": "Br_O(+2)", "Sommerfeld_factor_at_300_K": 20.0}}, "hole_capture": {"reaction": "Br_O(+1) + h⁺ → Br_O(+2)", "centre": "repulsive", "energy_released_eV": {"HSE06": 0.25, "DD-r²SCAN": 1.3, "HISS": 0.75, "r²SCAN": -0.32}, "barrier_rests_on_an_extended_curve_in": "DD-r²SCAN", "barrier_on_the_curves_eV": {"DD-r²SCAN": 0.01}, "Marcus's_barrier_eV": {"HSE06": 0.22, "DD-r²SCAN": 0.05, "HISS": 0.17, "r²SCAN": 0.4}, "absorbed_light_that_frees_the_carrier_eV": {"HSE06": 1.84, "DD-r²SCAN": 3.69, "HISS": 3.19, "r²SCAN": 0.64}, "direct_multiphonon_cross_section_at_300_K_cm²": {"HSE06": 4.8e-20, "r²SCAN": 1.6e-24}, "in_HSE06": {"coupling_eV_per_u½Å": 0.032, "coupling_taken_at": "Br_O(+2)", "Sommerfeld_factor_at_300_K": 0.0013, "coefficient_at_300_K_cm³_per_s": 3.8e-13, "cross_section_cm²": {"150 K": 3.9e-22, "450 K": 5.2e-19}, "its_activation_energy_near_300_K_eV": 0.17}}, "agreement_between_methods": {"the_level_lies": {"in the gap's lower half": "HSE06, DD-r²SCAN and HISS", "outside the gap": "r²SCAN"}, "the_lower_barrier_on_the_curves_is": {"the hole's": "HSE06, DD-r²SCAN, HISS and r²SCAN"}, "the_electron's_capture_is": {"inverted": "HSE06, DD-r²SCAN, HISS and r²SCAN"}, "the_hole's_capture_is": {"not inverted": "HSE06, DD-r²SCAN, HISS and r²SCAN"}, "range_of_λ_among_the_hybrids_as_percent_of_its_mean": 34}, "atoms_in_HSE06": {"orbital_that_takes_the_carrier": "By Löwdin's projections at x = 0.5 and one k-point, which can make like atoms differ, it has 36% on O1 (mostly p) and 29% on Br1 (mostly p), and 3% on the half of the atoms that is furthest from the defect.", "bonds_and_near_distances_that_change_most_Å_from_+2_to_+1": ["Br1–O1 2.38 → 2.71", "Al4–Br1 2.523 → 2.309", "Al1–O1 2.192 → 1.993", "Al1–O2 2.274 → 2.076", "O1–Al5 2.127 → 1.982", "Al6–O5 2.063 → 1.956", "Al1–O6 1.755 → 1.833"], "columns": "atom | place at x = 0, in Å from the defect's middle | move to x = 1, in Å | moments at x = 0 and 1, in μB | Bader charges likewise", "nearest_atoms": ["Br1 | 0.00 0.00 0.00 | 0.11 0.08 0.22 | 0.28 0.00 | -0.59 -0.88", "Al1 | 1.17 -1.75 -0.67 | -0.09 0.14 -0.14 | 0.01 0.00 | 2.56 2.56", "Al2 | -1.82 0.08 1.27 | -0.01 0.00 -0.03 | 0.01 0.00 | 2.57 2.56", "Al3 | 1.06 1.60 -1.30 | -0.01 -0.02 0.03 | 0.00 0.00 | 2.57 2.57", "O1 | -0.57 -1.28 -1.93 | 0.07 -0.06 -0.08 | 0.47 0.00 | -1.30 -1.72", "Al4 | 0.95 1.64 1.66 | -0.01 -0.01 0.04 | 0.02 0.00 | 2.57 2.57", "O2 | 1.70 -0.01 -2.03 | -0.01 -0.02 0.02 | 0.00 0.00 | -1.70 -1.71", "O3 | -0.69 1.64 -1.99 | 0.00 -0.02 0.02 | 0.01 0.00 | -1.71 -1.72", "O4 | -0.81 -1.15 2.42 | -0.01 0.00 0.02 | 0.01 0.00 | -1.72 -1.72", "O5 | 1.78 0.14 2.32 | 0.05 0.02 0.08 | 0.03 0.00 | -1.70 -1.72", "O6 | 2.65 -1.40 0.20 | -0.04 0.00 -0.03 | 0.00 0.00 | -1.72 -1.72", "Al5 | 1.00 -1.20 -3.36 | -0.06 -0.04 -0.01 | 0.01 0.00 | 2.59 2.59", "Al6 | 3.31 0.13 3.71 | -0.01 0.00 -0.01 | 0.00 0.00 | 2.59 2.59"]}, "curves_in_HSE06": {"columns": "x | Q in u½Å | the cell's energy in eV above its own minimum, of Br_O(+2) | of Br_O(+1). Brackets mark a point that the curve leaves out, as one charge's electrons are changing their state there or before it, and a dash one that wasn't obtained.", "points": ["-1.57 | -4.68 | 2.630 | 8.014", "-1.19 | -3.56 | 1.426 | 5.755", "-0.82 | -2.44 | 0.625 | 3.905", "-0.43 | -1.30 | 0.165 | 2.432", "0.00 | 0.00 | 0.000 | 1.194", "0.25 | 0.75 | 0.048 | 0.681", "0.50 | 1.49 | 0.179 | 0.308", "0.75 | 2.24 | 0.370 | 0.079", "1.00 | 2.99 | (0.559) | 0.000", "1.34 | 3.99 | (0.783) | 0.152", "1.66 | 4.96 | – | 0.618", "1.98 | 5.91 | – | 1.420", "2.30 | 6.86 | – | 2.625"]}, "host_crystal": {"primitive_cell_Å": ["-4.7596 0.0000 0.0000", "2.3798 -4.1219 0.0000", "-2.3798 1.3740 4.3321"], "supercell_matrix": [[-2, -3, -1], [0, 2, -1], [3, 0, -1]], "nearest_image_Å": 12.7, "means_over_directions_in_r²SCAN": {"optical_permittivity": 3.1, "static_permittivity": 10.1, "mean_longitudinal_optical_phonon_meV": 108}, "masses_of_one_band_and_valley_in_HSE06": {"electron": {"density_of_states": 0.38, "harmonic_mean": 0.38}, "hole": {"density_of_states": 2.1, "harmonic_mean": 0.9}}}, "notes_on_the_results": {"notes_with_values_in_HSE06_unless_they_name_another_method": ["This Br_O(+2) lies 0.22 eV above the lowest that was found at that charge, and so is metastable. The level between the two charges' lowest states is at 0.47 eV from the valence band's edge.", "Br_O(+2) is never the lowest charge (a negative U), by at least 0.45 eV: +5 and +1 are equal at 0.93 eV from the valence band's edge.", "In DD-r²SCAN and HISS an atom ended over 0.25 Å from its start, so the values are for another structure than HSE06's.", "In DD-r²SCAN and HISS the carrier changes its orbital on the defect between the minima. The curves keep to one orbital, so barriers beyond that change are less sure.", "In DD-r²SCAN and HISS an atom moves by over 0.6 Å, so one straight vibration describes the change only roughly.", "In r²SCAN the level lies outside the gap, so one of the two charges would give up its carrier to a band."]}, "run_times": ["HSE06 relaxation and search for lower electronic states in our DFT code, 4 runs (190 atoms): 17 to 37 s each on one H200.", "HSE06 in our DFT code: both charges' relaxations, the points of both curves, and the searches for lower electronic states (190 atoms): 150 s on one H200.", "HSE06 relaxation of the perfect supercell, and band edges in the primitive cell, in our DFT code (190 atoms): 22 s on one H200.", "HSE06 electron–phonon couplings with the band edges in our DFT code (190 atoms): 92 s on one H200.", "DD-r²SCAN in our DFT code: both charges' relaxations, the points of both curves, and the searches for lower electronic states (190 atoms): 209 s on one H200.", "DD-r²SCAN relaxation of the perfect supercell, and band edges in the primitive cell, in our DFT code (190 atoms): 14 s on one H200.", "HISS in our DFT code: both charges' relaxations, the points of both curves, and the searches for lower electronic states (190 atoms): 208 s on one H200.", "HISS relaxation of the perfect supercell, and band edges in the primitive cell, in our DFT code (190 atoms): 28 s on one H200.", "r²SCAN in our DFT code: both charges' relaxations, the points of both curves, and the searches for lower electronic states (190 atoms): 568 s on 32 vCPUs (Intel Xeon).", "r²SCAN relaxation of the perfect supercell, and band edges in the primitive cell, in our DFT code (190 atoms): 12 s on 32 vCPUs (AMD EPYC)."]}